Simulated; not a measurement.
{"material": "amorphous Al₆₁Si₂₃Y₁₆ oxide", "family": "amorphous high-κ oxides", "design": {"base": "Al", "second": "Si", "second_percent": 23, "third": "Y", "third_percent": 16, "fourth": null, "fourth_percent": 0, "nitrogen": 0}, "nominal_atomic_percent": {"Al": 23.33, "O": 61.76, "Si": 8.8, "Y": 6.12}, "method": "One cell of this glass, which learned potentials quenched from the melt and DFT then relaxed. One cell's values scatter about the glass's. Springs kept the hot anions from pairing. So fast a quench leaves more disorder than a real glass has, and the composition may really crystallise or unmix. VASP then calculated the cells in r²SCAN+rVV10 at one k-point, without spin. A cell counts as relaxed if no force is over 0.15 eV/Å. A learned potential proposes how the ions follow a strain or a field, and directions in which it slides are pinned. That can leave one cell's modulus a fifth too high. The moduli are Voigt's averages, an upper bound. Neighbours are counted within 1.32 times the cation's usual distance to its three nearest anions, and their means are over the cations. The mean bond length averages each kind of bond's median. The formation energy is from the elements' crystals and molecules, whose runs had their own cutoff and k-meshes, with no correction. The electrons' responses are plain r²SCAN's. The spectrum is of independent electrons on a finer mesh, with the empty bands raised by HSE06's shift. Tauc's line is fitted where α is 30,000 to 200,000 per cm, and no gap is given where it ends well below the cells' lowest transitions. The index is at 633 nm, from ε∞ in a finite field, with that spectrum's dispersion.", "check_against_measurements": {"summary": "Against measurements on dense films and bulk glasses of oxides and oxynitrides, this method's mean error, and its root-mean-square error in a change, were: density 1% low and 5% (45 cases); Young's modulus 18% low and 21% (29 cases); index 1% high and 3% (34 cases); dielectric constant κ 3% low and 37% (76 cases); Tauc gap 13% low and 23% (31 cases, and 1 with no value). Over amorphous materials of all sorts, they were 1% high and 2% for 50 bond lengths, and 1% high and 13% for 53 coordination numbers. No formation energy or thermal conductivity was compared.", "properties": {"density": {"bar": "met", "least_change_taken_as_resolved": "12%"}, "Young's modulus": {"bar": "missed, with an error in a change of 21% (23% among films), against a bar of 11% and 64% for predicting no change", "least_change_taken_as_resolved": "26%"}, "refractive index": {"bar": "missed, with an error in a change of 4.1% among films, against a bar of 3.5% and 19% for predicting no change", "least_change_taken_as_resolved": "7%"}, "dielectric constant κ": {"bar": "missed, with an error in a change of 37% (45% among films), against a bar of 15% and 90% for predicting no change", "least_change_taken_as_resolved": "57%"}, "Tauc gap": {"bar": "missed, with an error in a change of 23%, against a bar of 9% and 39% for predicting no change", "least_change_taken_as_resolved": "26%"}, "mean bond length": {"bar": "missed, with an error in a change of 2.7% among films, against a bar of 2% and 22% for predicting no change", "least_change_taken_as_resolved": "4%"}, "mean coordination number": {"bar": "missed, with an error in a change of 13% (15% among films), against a bar of 10% and 69% for predicting no change", "least_change_taken_as_resolved": "17%"}}}, "atoms_in_the_cell": {"Al": 24, "O": 63, "Si": 9, "Y": 6}, "density_g_per_cm3": 3.215, "youngs_modulus_gpa": 104.919, "mean_coordination": 4.59, "mean_bond_length_angstrom": 1.867, "formation_energy_ev_per_atom": -3.237, "bulk_modulus_gpa": 80.219, "shear_modulus_gpa": 40.919, "failures": [], "structure_from_the_learned_potential": {"cubic_cell_side_angstrom": 10.823, "positions_angstrom": {"Al": [[10.648, 8.327, 7.119], [5.14, 4.993, 5.894], [7.568, 8.482, 10.131], [6.445, 4.697, 8.933], [10.145, 10.806, 2.11], [0.352, 5.789, 7.066], [5.18, 2.904, 4.292], [3.427, 10.652, 7.962], [9.903, 3.135, 1.981], [4.69, 7.721, 4.108], [4.853, 10.148, 10.407], [7.996, 9.636, 6.582], [3.2, 7.398, 6.861], [8.689, 0.153, 8.593], [6.997, 4.276, 1.058], [4.919, 7.106, 9.692], [10.74, 8.393, 0.297], [4.367, 3.725, 10.145], [4.36, 1.769, 1.159], [6.458, 7.134, 7.397], [1.415, 4.045, 8.885], [3.965, 10.005, 5.025], [2.177, 5.839, 10.568], [0.692, 0.716, 6.903]], "O": [[6.35, 5.33, 7.231], [3.032, 9.87, 10.378], [3.403, 2.273, 10.596], [0.472, 2.675, 9.485], [4.348, 1.902, 3.021], [1.385, 7.271, 7.01], [9.321, 9.424, 7.777], [5.595, 3.143, 0.791], [0.7, 5.509, 9.593], [10.586, 0.563, 3.929], [4.398, 3.285, 5.885], [8.691, 1.772, 9.559], [10.346, 9.258, 3.076], [6.893, 5.48, 2.341], [8.306, 6.052, 4.644], [1.797, 2.389, 3.565], [10.052, 8.032, 5.31], [1.328, 4.344, 7.206], [7.431, 0.309, 7.339], [5.443, 0.378, 0.863], [4.765, 7.323, 7.932], [10.165, 6.593, 3.026], [10.648, 4.61, 1.356], [0.372, 9.981, 6.035], [6.171, 1.508, 4.85], [3.927, 6.975, 2.757], [5.259, 9.415, 3.895], [1.882, 0.619, 8.183], [0.831, 2.084, 5.803], [10.157, 3.165, 3.737], [2.953, 4.549, 9.446], [9.457, 4.006, 8.187], [10.649, 1.638, 1.415], [3.611, 8.325, 5.402], [2.911, 8.955, 8.001], [6.432, 4.156, 4.634], [1.72, 5.505, 3.133], [7.65, 4.631, 10.252], [3.123, 7.291, 10.05], [9.095, 7.803, 10.815], [2.714, 10.819, 4.177], [3.134, 5.097, 1.051], [3.552, 5.781, 6.1], [8.654, 10.122, 5.016], [5.574, 3.171, 8.814], [0.925, 6.951, 0.961], [5.255, 5.438, 10.061], [0.786, 8.501, 9.536], [8.337, 0.172, 2.076], [3.974, 4.401, 3.593], [9.856, 6.775, 7.677], [5.785, 6.47, 4.7], [8.194, 3.082, 1.58], [5.694, 8.552, 10.472], [6.902, 8.383, 6.352], [0.036, 5.532, 5.343], [4.864, 0.213, 8.892], [0.103, 10.077, 0.664], [4.173, 0.166, 6.426], [7.254, 7.137, 8.988], [7.836, 10.204, 9.967], [2.751, 0.779, 1.635], [10.036, 1.204, 7.75]], "Si": [[10.239, 9.708, 4.618], [9.838, 2.564, 8.708], [2.371, 8.656, 9.51], [3.321, 5.502, 2.592], [9.842, 6.539, 4.597], [0.447, 5.88, 2.13], [0.312, 2.038, 4.275], [6.947, 5.545, 3.941], [2.839, 1.192, 3.165]], "Y": [[2.208, 4.235, 5.215], [9.342, 5.867, 9.582], [7.462, 1.281, 0.458], [5.691, 1.612, 7.154], [6.982, 10.742, 3.73], [1.46, 0.966, 10.7]]}}, "structure_relaxed_by_dft": {"cubic_cell_side_angstrom": 10.804, "positions_angstrom": {"Al": [[10.644, 8.31, 7.126], [5.132, 4.982, 5.883], [7.552, 8.468, 10.11], [6.435, 4.677, 8.913], [10.141, 10.783, 2.107], [0.352, 5.765, 7.083], [5.161, 2.905, 4.278], [3.434, 10.639, 7.951], [9.876, 3.131, 1.975], [4.676, 7.713, 4.096], [4.846, 10.13, 10.4], [7.995, 9.613, 6.567], [3.196, 7.385, 6.848], [8.672, 0.155, 8.577], [6.977, 4.269, 1.058], [4.912, 7.091, 9.671], [10.718, 8.381, 0.29], [4.356, 3.722, 10.134], [4.345, 1.767, 1.159], [6.448, 7.122, 7.378], [1.423, 4.018, 8.875], [3.951, 9.992, 5.013], [2.168, 5.831, 10.537], [0.703, 0.718, 6.897]], "O": [[6.342, 5.319, 7.216], [3.026, 9.852, 10.365], [3.387, 2.268, 10.575], [0.459, 2.672, 9.485], [4.329, 1.898, 3.018], [1.39, 7.247, 7.021], [9.312, 9.407, 7.769], [5.562, 3.157, 0.802], [0.697, 5.497, 9.55], [10.563, 0.563, 3.924], [4.383, 3.283, 5.872], [8.658, 1.778, 9.534], [10.386, 9.239, 3.07], [6.901, 5.486, 2.332], [8.291, 6.043, 4.657], [1.787, 2.395, 3.557], [10.051, 8.017, 5.307], [1.331, 4.316, 7.198], [7.426, 0.307, 7.312], [5.438, 0.382, 0.868], [4.755, 7.306, 7.913], [10.14, 6.584, 3.028], [10.611, 4.609, 1.347], [0.391, 9.962, 6.037], [6.159, 1.509, 4.835], [3.918, 6.966, 2.743], [5.244, 9.406, 3.888], [1.891, 0.63, 8.18], [0.825, 2.082, 5.797], [10.125, 3.167, 3.73], [2.953, 4.546, 9.425], [9.436, 4.008, 8.159], [10.63, 1.637, 1.418], [3.598, 8.314, 5.389], [2.911, 8.948, 7.982], [6.418, 4.15, 4.618], [1.714, 5.496, 3.125], [7.638, 4.612, 10.235], [3.115, 7.274, 10.021], [9.072, 7.792, 10.802], [2.689, 10.802, 4.18], [3.113, 5.083, 1.039], [3.55, 5.777, 6.08], [8.654, 10.096, 5.003], [5.556, 3.158, 8.798], [0.919, 6.941, 0.949], [5.251, 5.426, 10.043], [0.776, 8.488, 9.505], [8.336, 0.15, 2.075], [3.977, 4.389, 3.575], [9.834, 6.763, 7.667], [5.772, 6.463, 4.687], [8.165, 3.07, 1.587], [5.685, 8.532, 10.46], [6.883, 8.374, 6.333], [0.044, 5.514, 5.35], [4.871, 0.202, 8.881], [0.092, 10.066, 0.646], [4.165, 0.173, 6.411], [7.239, 7.126, 8.971], [7.821, 10.186, 9.949], [2.74, 0.765, 1.633], [10.028, 1.197, 7.743]], "Si": [[10.244, 9.687, 4.616], [9.814, 2.564, 8.689], [2.366, 8.642, 9.489], [3.314, 5.489, 2.58], [9.831, 6.522, 4.605], [0.44, 5.873, 2.126], [0.3, 2.04, 4.271], [6.94, 5.54, 3.936], [2.822, 1.188, 3.161]], "Y": [[2.201, 4.234, 5.21], [9.314, 5.86, 9.574], [7.462, 1.262, 0.464], [5.689, 1.618, 7.134], [6.977, 10.722, 3.724], [1.456, 0.962, 10.676]]}}, "run_times": ["melt and quench on the learned potential PET-MAD-S 1.6 (with VASP's single points, to correct its pressure), 6 runs (102 atoms): 3,258 to 3,677 s each on 4 vCPUs (Intel Xeon).", "r²SCAN+rVV10 relaxation in VASP, 6 runs (102 atoms): 226 to 621 s each on 16 vCPUs (AMD EPYC, Intel Xeon).", "r²SCAN response to a field in VASP, 4 runs (102 atoms): 837 to 2,421 s each on 16 vCPUs (AMD EPYC).", "r²SCAN+rVV10 force constants in VASP, 4 runs (102 atoms): 385 to 731 s each on 16 vCPUs (AMD EPYC, Intel Xeon).", "r²SCAN+rVV10 elastic constants in VASP, 6 runs (102 atoms): 620 to 1,305 s each on 16 vCPUs (AMD EPYC, Intel Xeon).", "HSE06 levels in VASP, 4 runs (102 atoms): 115 to 212 s each on 16 vCPUs (AMD EPYC, Intel Xeon).", "r²SCAN optical spectrum in VASP, 4 runs (102 atoms): 617 to 811 s each on 16 vCPUs (AMD EPYC)."]}